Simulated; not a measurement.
{"formula": "La2TiRh3P4", "space_group": "P-4m2", "property": "Bader charges", "method": {"name": "r²SCAN, with Bader's analysis of the density", "program": "our DFT code", "known_error": "In our tests on over 100 crystals, our DFT code's and VASP's mean charges of an element differed by 0.01 e in the median, and by about 0.3 e at most, in perchlorates, where our DFT code's match a calculation with all the electrons."}, "notes": ["Sites are numbered by element in the order of the structure's list, and are given only where an element's atoms differ by 0.05 e or more.", "A Bader charge is not an oxidation state: in a salt it's usually smaller, and in an alloy it also counts how the atoms share the space.", "Our own script averages the atoms' charges, and gives any maximum of the density on a bond between two like atoms of a non-metal or metalloid to those atoms.", "Electrons between the atoms, as in an electride, count as an atom's unless the density has a maximum there."], "structure": {"cell": {"a": 4.219, "c": 9.839}, "sites": [["La", "2g", 0, 0.5, 0.2672], ["Ti", "1a", 0, 0, 0], ["Rh", "1b", 0.5, 0.5, 0], ["Rh", "2g", 0, 0.5, 0.6052], ["P", "1c", 0.5, 0.5, 0.5], ["P", "1d", 0, 0, 0.5], ["P", "2g", 0, 0.5, 0.8617]], "relaxed_in": "r²SCAN", "starting_structure": "a calculated one from the Alexandria database"}, "values": {"mean_charges_e": {"La": 1.57, "Ti": 1.39, "Rh": -0.52, "P": -0.75}, "charges_of_unlike_sites_e": {"Rh1": -0.63, "Rh2": -0.46, "P1": -0.35, "P2": -0.35, "P3": -1.15}, "mean_basin_volumes_Å3": {"La": 20.2, "Ti": 11.0, "Rh": 17.7, "P": 17.6}}, "ground_state": {"method": "r²SCAN", "program": "our DFT code", "energy_above_hull_meV_per_atom": 88, "magnetic_order": "none"}, "run_times": {"this_property": ["Our DFT code, r²SCAN single point with Bader charges (10 atoms, 486 k-points): 33 s on 4 vCPUs (AMD EPYC)."]}}